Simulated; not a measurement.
{"formula": "LiThPt2Ga2", "space_group": "P-3m1", "property": "plasma frequency and Fermi velocity", "method": {"name": "r²SCAN", "program": "The DFT code and BoltzTraP2 26.3.1", "known_error": "In our tests on 28 metals, its plasma frequencies missed the measured ones by 13% in the median and were mostly too high, most of all in the magnets Fe and FeSn, at 1.7 and 2.6 times the measured."}, "notes": ["BoltzTraP2 interpolated the bands from 606 irreducible k-points. The sums over the Fermi surface are at 300 K, without spin–orbit coupling. The plasma frequency is Drude's, unscreened. All electrons are taken to have one mean free path λ, which isn't calculated. Correlations that make electrons heavier are left out."], "values": {"plasma_frequency_eV": 4.51, "rms_fermi_velocity_1e5_m_per_s": 5.24, "resistivity_times_mean_free_path_1e-16_ohm_m2": 14.1, "lowest_plasma_frequency_eV": 3.71, "highest_plasma_frequency_eV": 4.87, "resistivity_times_mean_free_path_along_best_axis_1e-16_ohm_m2": 12.6, "resistivity_times_mean_free_path_along_worst_axis_1e-16_ohm_m2": 18.6}, "structure": {"cell": {"a": 4.329, "c": 6.785}, "sites": [["Li", "1a", 0, 0, 0], ["Th", "1b", 0, 0, 0.5], ["Pt", "2d", "1/3", "2/3", 0.2297], ["Ga", "2d", "1/3", "2/3", 0.8385]], "relaxed_in": "r²SCAN", "starting_structure": "a calculated one from the Alexandria database"}, "ground_state": {"method": "r²SCAN", "program": "dft", "energy_above_hull_meV_per_atom": 0, "magnetic_order": "none"}, "notes_on_the_results": {"notes": ["The plasma frequency is 4.87 eV in the ab plane and 3.71 along c, with a root mean square of 4.51. On their own k-mesh, these sums have 0.52 states per eV and atom at the Fermi level.", "The resistivity times λ is 12.6 × 10⁻¹⁶ Ω m² in the ab plane and 18.6 along c, with a harmonic mean of 14.1."]}, "run_times": {"this_property": ["r²SCAN single point with band energies, 2 runs (6 atoms, 450 k-points): 16 s (bands at 94 k-points) and 26 s (bands at 238 k-points) on 4 vCPUs (Intel Xeon).", "r²SCAN single point with band energies, 3 runs (6 atoms, 450 k-points): from 9 s (bands at 606 k-points) to 13 s (bands at 320 k-points) on 16 vCPUs (Intel Xeon), summing to 32 s.", "BoltzTraP2, band interpolation and Boltzmann transport, 3 runs (6 atoms, 6 bands): from 8 s (94 irreducible k-points) to 11 s (606 irreducible k-points) on 4 vCPUs (Intel Xeon), summing to 29 s.", "Together these used 13 vCPU-minutes."]}}